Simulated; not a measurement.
{"material": "amorphous SiO₂/largely crystalline HfO₂ with an oxide layer of Ra", "family": "dipole layers between amorphous silica and largely crystalline hafnia", "design": {"dopant": "Ra", "codopant": null, "share": 50}, "added_cations_1e14_per_cm2": {"Ra": 7.26}, "method": "Learned potentials made this structure. NEP89 quenched the two films, and PET-MAD relaxed them, and then, with every mass set to 25 u, melted the middle of the stack at 5000 K, held it at 3200 K for 4.5 ps, cooled it to 1400 K in 9 ps and then to 100 K, and relaxed it. r²SCAN at 500 eV (PAW, Γ point, dipole correction) then relaxed it for up to 12 steps, towards 0.12 eV/Å. Atoms tagged 0 stayed where the potentials put them, and those tagged 2 moved as one body. The undoped stacks' and crystalline oxides' values were calculated beforehand in the DFT code, with the same PAW files. A threshold shift is the vacuum step of a blank, which is the same stack with a layer of HfO₂, less this stack's.", "check_against_measurements": "This method missed its check: for six elements, differences between mean shifts were 0.32 V off, where 0.25 was allowed and predicting no change gives 0.44. That supports a large change's direction, and not its size. The other quantities are unchecked. No measured shift was compared for Ra.", "limits": "There is no silicon channel, gate metal or fixed charge, and the layer was put at the interface by hand. The potentials have no explicit long-range electrostatics. PET-MAD's energies favour large dipoles more than r²SCAN's do, so it probably exaggerates differences between layers. The slab's free faces can set its gap. The melt's height is fixed by an assumed volume for each oxide, which the added thickness mostly repeats.", "note": "This is one small glass. Its step scatters from glass to glass by 0.6 to 1.2 V, depending on the layer, so only the mean of many is a prediction. A state's shares are as the DFT code divides it among the atoms, and another division would give other shares.", "zero_of_the_shifts": "The blank only adds HfO₂ to HfO₂, which should shift nothing, yet its vacuum step lies 0.26 ± 0.05 V from that of the stack with no layer, for an unknown cause. So the zero of these shifts is unsure by about that much, and those from the blank were mostly more negative than the measured ones.", "threshold_shift_of_all_cells_V": {"mean": -1.057, "standard_error": 0.083, "cells": 127, "mean_from_the_stack_with_no_layer": -0.793}, "r2SCAN": {"vacuum_step_hafnia_less_silica_eV": -0.103, "slab_gap_eV": 3.571, "highest_filled_state_shares": {"Si": 0.0, "O": 0.95, "Hf": 0.05, "Ra": 0.0}, "lowest_empty_state_shares": {"Si": 0.02, "O": 0.52, "Hf": 0.18, "Ra": 0.28}, "threshold_shift_V": -1.59, "largest_force_left_eV_per_angstrom": 0.117, "dopants": {"Ra": {"effective_coordination_number": 6.64, "oxygen_bond_angstrom": 2.853, "share_of_its_oxygens_on_Si": 0.35, "share_of_its_oxygens_on_Hf": 0.88}}, "Si_O_Si_bridges": 40, "oxygens_on_one_Si": 16, "O_O_bonds": 0}, "structure_from_the_learned_potentials": {"cell_angstrom": [10.5, 10.5, 30.0], "elements": "Si O O O O O Si O O O O O Si Si O Si O O O Si O O O Si O Si Si Si O O Si Si O Si Si Si O O O Si Si O Si O O Si O O O O O Si O Si O O O O Si O Si O Si O O O O O O O O O O O O O O O Hf Hf O O O O O Hf Hf Hf Hf O O O O O O O Hf O Hf Hf O Hf O Hf Hf O O O O O Hf O O O O O O Hf O O O Hf O O Hf Hf O Hf O O Hf O Hf Hf O Hf O O O O O O Hf Hf Ra Ra Ra O Ra Ra O Ra O O O O Ra Ra O O", "tags": "1101111100111111100001001000011101100010000010000010101010100010111001111112221212212121112122112122222122211121121221121211111222122122111222111111111111111111", "positions_angstrom": [[0.115, 1.185, 11.412], [9.804, 4.625, 11.041], [5.498, 1.942, 7.721], [4.393, 7.302, 14.629], [7.909, 9.415, 15.907], [3.649, 7.498, 10.101], [2.464, 6.728, 9.335], [1.752, 3.785, 15.508], [8.62, 5.064, 6.622], [3.021, 6.167, 7.928], [3.922, 1.429, 12.274], [7.727, 9.997, 13.238], [4.974, 8.288, 10.553], [7.028, 9.302, 14.512], [1.146, 5.414, 12.805], [7.702, 0.995, 12.561], [6.969, 7.698, 14.099], [2.45, 4.68, 5.718], [6.457, 4.384, 7.95], [3.416, 8.642, 6.182], [3.221, 0.674, 7.361], [8.216, 5.915, 9.212], [1.993, 8.897, 6.978], [6.089, 3.212, 6.899], [1.175, 7.651, 9.028], [8.752, 9.887, 7.244], [2.376, 6.126, 6.413], [6.188, 8.374, 7.733], [5.011, 3.895, 5.895], [4.171, 1.544, 9.822], [6.554, 6.693, 12.827], [4.886, 0.863, 11.12], [9.232, 0.253, 5.944], [8.842, 5.95, 10.682], [0.624, 5.669, 11.331], [0.744, 7.982, 7.505], [3.233, 3.182, 7.714], [9.786, 8.64, 7.416], [7.788, 6.147, 11.909], [7.53, 5.58, 7.737], [8.826, 3.444, 6.523], [0.48, 1.343, 7.561], [0.002, 1.269, 6.002], [3.533, 9.895, 5.152], [1.912, 5.554, 10.33], [3.462, 3.5, 6.115], [7.404, 2.807, 6.051], [4.726, 8.61, 7.116], [8.807, 0.345, 8.563], [3.287, 2.171, 5.208], [5.784, 7.765, 16.944], [3.953, 1.818, 8.263], [0.893, 1.952, 12.661], [2.821, 0.724, 5.755], [5.981, 5.445, 13.669], [9.991, 2.781, 5.595], [1.924, 7.24, 15.514], [9.069, 2.975, 8.065], [3.135, 8.205, 14.946], [6.768, 6.92, 7.315], [9.789, 1.638, 8.622], [0.836, 6.633, 6.575], [2.006, 2.18, 15.656], [7.237, 9.408, 7.069], [6.059, 8.446, 9.36], [0.073, 1.951, 9.992], [9.049, 0.959, 11.685], [3.229, 7.18, 5.501], [1.272, 0.677, 5.241], [7.796, 2.118, 13.7], [5.667, 10.168, 14.719], [5.566, 7.445, 11.804], [3.082, 8.886, 21.195], [3.135, 10.298, 18.817], [2.799, 4.341, 18.345], [9.981, 5.358, 24.799], [1.924, 5.363, 24.838], [7.492, 3.615, 23.03], [5.888, 6.184, 15.717], [0.776, 0.108, 24.419], [5.657, 10.452, 17.506], [10.019, 3.607, 22.842], [1.926, 8.857, 24.838], [2.554, 9.17, 13.783], [4.726, 5.369, 24.78], [9.493, 10.498, 20.48], [3.357, 8.862, 23.304], [7.247, 8.943, 17.916], [2.171, 5.71, 16.852], [8.878, 3.825, 18.746], [4.728, 1.869, 24.782], [4.861, 3.285, 19.468], [10.018, 7.109, 22.842], [4.767, 7.114, 22.821], [6.302, 5.001, 17.545], [8.542, 1.844, 21.108], [8.609, 5.365, 23.326], [8.407, 7.335, 18.259], [8.609, 1.865, 23.326], [0.777, 7.11, 24.42], [7.494, 7.117, 23.03], [6.017, 0.117, 24.413], [4.726, 8.866, 24.778], [8.621, 5.489, 17.581], [0.778, 3.609, 24.421], [2.238, 0.109, 23.02], [4.766, 3.612, 22.825], [3.448, 5.431, 21.168], [5.499, 2.428, 16.19], [8.678, 5.293, 21.177], [6.019, 3.616, 24.413], [2.958, 1.427, 14.571], [8.59, 8.954, 21.221], [7.166, 5.367, 24.843], [4.113, 5.138, 16.116], [2.241, 3.612, 23.023], [9.982, 8.865, 24.798], [4.516, 0.655, 16.034], [0.625, 1.343, 15.866], [1.928, 1.858, 24.838], [3.236, 1.793, 21.117], [6.019, 7.117, 24.41], [0.962, 4.115, 20.347], [3.049, 1.971, 16.947], [4.178, 8.722, 18.157], [2.325, 0.398, 12.833], [7.977, 5.532, 15.728], [3.358, 1.862, 23.306], [7.169, 1.868, 24.848], [7.491, 0.118, 23.032], [3.035, 3.735, 20.404], [7.166, 8.868, 24.844], [3.357, 5.364, 23.306], [9.547, 3.625, 20.765], [2.238, 7.112, 23.019], [8.609, 8.868, 23.324], [0.59, 9.45, 19.694], [5.82, 8.669, 19.376], [3.398, 9.305, 16.222], [4.765, 0.115, 22.825], [9.986, 1.859, 24.794], [10.017, 0.105, 22.839], [2.194, 0.026, 20.56], [4.713, 3.73, 17.539], [0.668, 2.63, 18.199], [0.937, 6.947, 20.575], [3.517, 4.295, 13.157], [0.172, 5.582, 17.279], [7.924, 1.704, 16.285], [5.902, 0.954, 20.529], [2.881, 7.186, 18.105], [6.079, 6.32, 20.645], [4.568, 9.765, 11.08], [1.086, 10.377, 11.37], [10.114, 6.952, 10.999], [6.429, 1.153, 11.5], [0.501, 9.257, 16.931], [9.594, 4.162, 13.872], [8.52, 10.428, 18.623], [0.573, 1.372, 20.432]]}, "structure_after_r2SCAN": {"cell_angstrom": [10.5, 10.5, 30.0], "elements": "Si O O O O O Si O O O O O Si Si O Si O O O Si O O O Si O Si Si Si O O Si Si O Si Si Si O O O Si Si O Si O O Si O O O O O Si O Si O O O O Si O Si O Si O O O O O O O O O O O O O O O Hf Hf O O O O O Hf Hf Hf Hf O O O O O O O Hf O Hf Hf O Hf O Hf Hf O O O O O Hf O O O O O O Hf O O O Hf O O Hf Hf O Hf O O Hf O Hf Hf O Hf O O O O O O Hf Hf Ra Ra Ra O Ra Ra O Ra O O O O Ra Ra O O", "tags": "1101111100111111100001001000011101100010000010000010101010100010111001111112221212212121112122112122222122211121121221121211111222122122111222111111111111111111", "positions_angstrom": [[-0.22, 0.958, 11.424], [9.613, 4.503, 10.999], [5.498, 1.942, 7.721], [3.81, 6.911, 14.541], [7.314, 9.101, 16.0], [3.566, 7.354, 10.096], [2.36, 6.628, 9.345], [1.102, 3.349, 15.421], [8.62, 5.064, 6.622], [3.021, 6.167, 7.928], [3.548, 1.197, 12.233], [7.364, 9.792, 13.35], [4.87, 8.188, 10.512], [6.551, 9.052, 14.55], [0.968, 5.163, 12.764], [7.423, 0.774, 12.644], [6.541, 7.455, 14.12], [2.45, 4.68, 5.718], [6.457, 4.384, 7.95], [3.416, 8.642, 6.182], [3.221, 0.674, 7.361], [8.129, 5.912, 9.234], [1.993, 8.897, 6.978], [6.089, 3.212, 6.899], [1.121, 7.618, 9.025], [8.752, 9.887, 7.244], [2.376, 6.126, 6.413], [6.188, 8.374, 7.733], [5.011, 3.895, 5.895], [4.108, 1.518, 9.814], [6.267, 6.471, 12.813], [4.632, 0.729, 11.149], [9.232, 0.253, 5.944], [8.681, 5.856, 10.743], [0.458, 5.5, 11.32], [0.744, 7.982, 7.505], [3.233, 3.182, 7.714], [9.786, 8.64, 7.416], [7.599, 5.971, 11.963], [7.53, 5.58, 7.737], [8.826, 3.444, 6.523], [0.48, 1.343, 7.561], [0.002, 1.269, 6.002], [3.533, 9.895, 5.152], [1.72, 5.445, 10.259], [3.462, 3.5, 6.115], [7.404, 2.807, 6.051], [4.726, 8.61, 7.116], [8.807, 0.345, 8.563], [3.287, 2.171, 5.208], [5.109, 7.385, 16.86], [3.953, 1.818, 8.263], [0.533, 1.63, 12.716], [2.821, 0.724, 5.755], [5.564, 5.217, 13.515], [9.991, 2.781, 5.595], [1.31, 6.851, 15.401], [9.069, 2.975, 8.065], [2.535, 7.812, 14.857], [6.768, 6.92, 7.315], [9.789, 1.638, 8.622], [0.836, 6.633, 6.575], [1.407, 1.748, 15.581], [7.237, 9.408, 7.069], [5.985, 8.417, 9.347], [-0.117, 1.874, 10.081], [8.712, 0.704, 11.662], [3.229, 7.18, 5.501], [1.272, 0.677, 5.241], [7.546, 1.908, 13.752], [5.159, 9.883, 14.684], [5.486, 7.374, 11.738], [2.117, 8.434, 21.163], [2.28, 9.848, 18.777], [2.116, 3.969, 18.267], [9.054, 4.876, 24.748], [0.996, 4.882, 24.788], [6.564, 3.134, 22.98], [5.254, 5.83, 15.661], [-0.152, -0.374, 24.368], [4.87, 9.991, 17.55], [9.091, 3.126, 22.791], [0.998, 8.376, 24.788], [2.078, 8.797, 13.644], [3.798, 4.888, 24.729], [8.6, 10.055, 20.471], [2.429, 8.381, 23.253], [6.497, 8.509, 17.966], [1.495, 5.312, 16.781], [8.215, 3.326, 18.592], [3.8, 1.387, 24.731], [4.137, 2.909, 19.457], [9.09, 6.628, 22.792], [3.839, 6.633, 22.771], [5.631, 4.663, 17.559], [7.628, 1.39, 21.086], [7.682, 4.884, 23.276], [7.718, 6.932, 18.24], [7.681, 1.384, 23.275], [-0.151, 6.629, 24.37], [6.567, 6.636, 22.98], [5.089, -0.364, 24.363], [3.798, 8.385, 24.727], [7.927, 5.08, 17.563], [-0.15, 3.128, 24.37], [1.31, -0.372, 22.97], [3.838, 3.131, 22.775], [2.579, 4.989, 21.138], [4.96, 2.015, 16.294], [7.843, 4.726, 21.1], [5.091, 3.135, 24.362], [2.441, 1.058, 14.513], [7.654, 8.508, 21.164], [6.238, 4.886, 24.792], [3.487, 4.733, 16.032], [1.313, 3.131, 22.973], [9.054, 8.384, 24.747], [3.941, 0.284, 16.014], [0.07, 0.868, 15.808], [1.0, 1.377, 24.787], [2.351, 1.348, 21.039], [5.091, 6.636, 24.36], [0.198, 3.673, 20.271], [2.463, 1.617, 16.875], [3.405, 8.345, 18.098], [1.979, 0.057, 12.759], [7.339, 5.125, 15.708], [2.43, 1.38, 23.256], [6.241, 1.387, 24.798], [6.563, -0.363, 22.981], [2.27, 3.315, 20.333], [6.238, 8.387, 24.793], [2.429, 4.883, 23.255], [8.796, 3.078, 20.687], [1.31, 6.631, 22.968], [7.681, 8.386, 23.274], [-0.294, 9.039, 19.685], [5.002, 8.174, 19.342], [2.77, 8.915, 16.125], [3.837, -0.366, 22.774], [9.058, 1.378, 24.744], [9.089, -0.376, 22.788], [1.3, -0.427, 20.511], [4.065, 3.356, 17.52], [0.063, 2.155, 18.137], [0.067, 6.485, 20.54], [3.136, 3.879, 13.287], [-0.513, 5.207, 17.153], [7.433, 1.373, 16.385], [5.013, 0.439, 20.49], [2.093, 6.815, 18.01], [5.28, 5.805, 20.612], [4.34, 9.64, 10.98], [0.734, 10.154, 11.26], [9.972, 6.824, 11.064], [6.143, 1.002, 11.609], [-0.249, 8.678, 16.926], [9.257, 3.976, 13.877], [7.638, 10.07, 18.653], [-0.358, 0.995, 20.418]]}, "run_times": ["melt and quench of 2 cells with the learned potential PET-MAD, 64 runs (160 atoms): 1,939 to 7,159 s each on 4 vCPUs (AMD EPYC, Intel Xeon).", "r²SCAN relaxation, 127 runs (160 atoms): 325 to 2,593 s each on 16 vCPUs (AMD EPYC, Intel Xeon).", "HSE06 single point, 4 runs (160 atoms): 514 to 801 s each on 16 vCPUs (AMD EPYC, Intel Xeon)."]}